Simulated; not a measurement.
{"formula": "Li2Rh2GeO6", "space_group": "C2/m", "property": "effective masses", "method": {"name": "r²SCAN without spin–orbit coupling or phonons, as the bare bands' conductivity masses, averaged over each edge's carriers at 300 K", "program": "The DFT code and BoltzTraP2 26.3.1"}, "notes": ["A carrier's mass is the harmonic mean over directions.", "The distance to the next band is the least at one k-point, among the states within 0.1 eV of the edge.", "Values are capped at 50 mₑ. A heavier mass is only rough, and the interpolation's noise can make it far too light.", "Coordinates of k are in the reciprocal axes of the conventional cell.", "The remaining notes are on the crystal's structure and ground state.", "In our tests on compounds of Rh, Ir, Pd, Pt or Au with oxygen or a halogen, the gap in r²SCAN was typically 30 to 50% narrower than HSE06's, which may itself be too wide."], "caution": "Some of these results are doubtful; see the notes after them.", "structure": {"cell": {"a": 5.178, "b": 8.931, "c": 5.096, "beta": 110.12}, "sites": [["Li", "4g", 0, 0.1715, 0], ["Rh", "4h", 0, 0.3348, 0.5], ["Ge", "2c", 0, 0, 0.5], ["O", "4i", 0.2305, 0, 0.2834], ["O", "8j", 0.2301, 0.163, 0.7151]], "relaxed_in": "r²SCAN", "starting_structure": "a calculated one from the Alexandria database"}, "values": {"electron_mass_mₑ": 2.4, "electron_masses_by_direction_mₑ": {"at 8° from a": 1.6, "along b": 2.5, "at 8° from the normal to the ab plane": 4.3}, "electron_density_of_states_mass_mₑ": 4.1, "effective_density_of_conduction_states_at_300_K_per_cm3": 2.1e+20, "conduction_bottom_at": "near k = (0.47, 0, −0.39)", "distance_to_the_next_conduction_band_eV": 0.29, "hole_mass_mₑ": 3.9, "hole_masses_by_direction_mₑ": {"along b": 1.9, "at 3° from a": 4.1, "at 3° from the normal to the ab plane": "over 50"}, "hole_density_of_states_mass_mₑ": 6.3, "effective_density_of_valence_states_at_300_K_per_cm3": 4e+20, "valence_top_at": "zone-boundary point k = (0, 1, 0.5)", "distance_to_the_next_valence_band_eV": 0.16}, "ground_state": {"method": "r²SCAN", "program": "dft", "energy_above_hull_meV_per_atom": 48, "magnetic_order": "none"}, "notes_on_the_results": {"notes": ["Holes, whose edge lies at the zone-boundary point k = (0, 1, 0.5): 1.94 mₑ along b, 4.14 at 3° from a and 54 at 3° from the normal to the ab plane, with a harmonic mean of 3.87. Their density-of-states mass, with all bands and valleys, is 6.29 mₑ. At the edge's own wavevector, the next band lies 0.41 eV lower. Among the states within 0.1 eV of the edge, that vertical distance falls to about 0.16 eV.", "The gap of these bands, 2.11 eV, is well under HSE06's with spin–orbit coupling, 3.73, but HSE06 can overstate the gaps of such compounds, so either may be the nearer."], "on_the_method": {"known_error": "We have no test on bands as narrow as its holes', whose masses depend strongly on the functional, and whose real carriers often hop as small polarons."}}, "run_times": {"this_property": ["r²SCAN single point with band energies, 2 runs (11 atoms, 100 k-points): 10 s (bands at 2 k-points) and 20 s (bands at 150 k-points) on 4 vCPUs (Intel Xeon).", "r²SCAN single point with band energies, 4 runs (11 atoms, 100 k-points): from 6 s (bands at 292 k-points) to 16 s (bands at 320 k-points) on 16 vCPUs, summing to 38 s.", "BoltzTraP2, band interpolation and Boltzmann transport (11 atoms, 5 bands, 662 irreducible k-points): 13 s on 4 vCPUs (AMD EPYC).", "Together these used 13 vCPU-minutes."]}}